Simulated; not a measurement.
{"formula": "SrCa2P2", "space_group": "P-3m1", "property": "band gap", "method": {"name": "HSE06, without phonons or spin–orbit coupling, but for the values that name the coupling", "program": "dft", "known_error": "In our tests on 150 semiconductors to which it gave 1 to 4 eV, HSE06 missed the measured gap by 0.3 eV on average, and was up to about 1 eV too narrow in ionic ones."}, "values": {"band_gap_eV": 2.32, "gap_type": "indirect", "valence_top_at": "Γ", "conduction_bottom_at": "M", "least_direct_gap_eV": 2.74, "least_direct_gap_at": "M", "band_gap_with_spin_orbit_eV": 2.32}, "structure": {"cell": {"a": 4.689, "c": 7.435}, "sites": [["Sr", "1a", 0, 0, 0], ["Ca", "2d", "1/3", "2/3", 0.3532], ["P", "2d", "1/3", "2/3", 0.7555]], "relaxed_in": "r²SCAN+rVV10", "starting_structure": "a calculated one from the Alexandria database"}, "ground_state": {"method": "r²SCAN+rVV10", "program": "dft", "energy_above_hull_meV_per_atom": 0, "band_gap_eV": 1.93, "magnetic_order": "none"}, "notes_on_the_results": {"notes": ["Spin–orbit coupling doesn't change the gap in r²SCAN on this structure, and so is taken not to change HSE06's."]}, "run_times": {"this_property": ["HSE06 single point with band energies (5 atoms, 75 k-points, bands at 6 k-points): 11 s on 16 vCPUs (AMD EPYC).", "r²SCAN single point, 2 runs (5 atoms): 5 s (75 k-points) and 7 s (320 k-points) on 4 vCPUs (AMD EPYC).", "r²SCAN single point with band energies, 2 runs (5 atoms, 75 k-points): 5 s (bands at 21 k-points) and 9 s (bands at 68 k-points) on 4 vCPUs (AMD EPYC).", "r²SCAN+SOC single point with band energies (5 atoms, 75 k-points, with a search for the band edges over many further k-points): 5 s on 16 vCPUs (AMD EPYC).", "Together these used 6.0 vCPU-minutes.", "Of these, the runs added for a study of the band edges with spin–orbit coupling (methods run: r²SCAN, r²SCAN+SOC) used 3.1 vCPU-minutes.", "A calculation may also rest on runs that weren't added for it."]}}